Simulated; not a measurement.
{"formula": "AgAlO2", "space_group": "Pna2_1", "property": "effective masses", "method": {"name": "r²SCAN without spin–orbit coupling or phonons, as the bare bands' conductivity masses, averaged over each edge's carriers at 300 K", "program": "The DFT code and BoltzTraP2 26.3.1"}, "notes": ["A carrier's mass is the harmonic mean over directions.", "The distance to the next band is the least at one k-point, among the states within 0.1 eV of the edge.", "Coordinates of k are in the reciprocal axes of the conventional cell.", "The remaining notes are on the crystal's structure and ground state.", "A real form can lie above another if it is made at high pressure or temperature. DFT can also misrank two forms, as r²SCAN puts rutile above anatase, and hcp Co above bcc.", "r²SCAN puts Cu's and Ag's filled d levels too high, so such a compound's gap is typically 0.8 to 1.5 eV too narrow, and can close."], "caution": "Some of these results are doubtful; see the notes after them.", "structure": {"cell": {"a": 5.394, "b": 6.969, "c": 5.418}, "sites": [["Ag", "4a", 0.0534, 0.1351, 0], ["Al", "4a", 0.0644, 0.6246, -0.0004], ["O", "4a", 0.0313, 0.5682, 0.3142], ["O", "4a", 0.1216, 0.1735, 0.4353]], "relaxed_in": "r²SCAN", "starting_structure": "a measured one from the Crystallography Open Database"}, "values": {"electron_mass_mₑ": 0.39, "electron_masses_by_direction_mₑ": {"along b": 0.34, "along c": 0.39, "along a": 0.47}, "electron_density_of_states_mass_mₑ": 0.39, "effective_density_of_conduction_states_at_300_K_per_cm3": 6.1e+18, "conduction_bottom_at": "Γ", "distance_to_the_next_conduction_band_eV": 3.32, "hole_mass_mₑ": 3.3, "hole_masses_by_direction_mₑ": {"along c": 2.0, "along b": 3.9, "along a": 6.7}, "hole_density_of_states_mass_mₑ": 5.2, "effective_density_of_valence_states_at_300_K_per_cm3": 3e+20, "valence_top_at": "zone-boundary point k = (0, 0.5, 0.5)", "distance_to_the_next_valence_band_eV": 0.0}, "ground_state": {"method": "r²SCAN", "program": "dft", "energy_above_hull_meV_per_atom": 83, "magnetic_order": "none"}, "notes_on_the_results": {"notes": ["Two bands meet at the valence top.", "The gap of these bands, 1.28 eV, is well under HSE06's with spin–orbit coupling, 2.34, so their edges may be other states than the real ones, or have other shapes.", "The remaining notes are on the crystal's structure and ground state.", "The crystal lies 83 meV per atom above another structure of this formula, a measured one (COD 1509232) in space group P6_3/mmc."], "on_the_method": {"known_error": "We have no test on bands as narrow as its holes', whose masses depend strongly on the functional, and whose real carriers often hop as small polarons."}}, "run_times": {"this_property": ["r²SCAN single point with band energies, 2 runs (16 atoms, 54 k-points): 18 s (bands at 55 k-points) and 20 s (bands at 60 k-points) on 4 vCPUs (AMD EPYC).", "r²SCAN single point with band energies, 4 runs (16 atoms, 54 k-points): from 16 s (bands at 247 k-points) to 27 s (bands at 320 k-points) on 16 vCPUs (AMD EPYC), summing to 86 s.", "BoltzTraP2, band interpolation and Boltzmann transport (16 atoms, 9 bands, 582 irreducible k-points): 20 s on 4 vCPUs (AMD EPYC).", "Together these used 27 vCPU-minutes."]}}